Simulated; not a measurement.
{"formula": "Y5RuRh2", "space_group": "Pbam", "property": "Bader charges", "method": {"name": "r²SCAN, with Bader's analysis of the density", "program": "our DFT code", "known_error": "In our tests on over 100 crystals, our DFT code's and VASP's mean charges of an element differed by 0.01 e in the median, and by about 0.3 e at most, in perchlorates, where our DFT code's match a calculation with all the electrons."}, "notes": ["Sites are numbered by element in the order of the structure's list, and are given only where an element's atoms differ by 0.05 e or more.", "A Bader charge is not an oxidation state: in a salt it's usually smaller, and in an alloy it also counts how the atoms share the space.", "Our own script averages the atoms' charges, and gives any maximum of the density on a bond between two like atoms of a non-metal or metalloid to those atoms.", "Electrons between the atoms, as in an electride, count as an atom's unless the density has a maximum there."], "structure": {"cell": {"a": 7.603, "b": 11.906, "c": 4.216}, "sites": [["Y", "2a", 0, 0, 0], ["Y", "4g", 0.1651, 0.2981, 0], ["Y", "4h", 0.1759, 0.5895, 0.5], ["Ru", "2c", 0, 0.5, 0], ["Rh", "4h", 0.0353, 0.8314, 0.5]], "relaxed_in": "r²SCAN", "starting_structure": "a calculated one from the Alexandria database"}, "values": {"mean_charges_e": {"Y": 1.45, "Ru": -2.66, "Rh": -2.29}, "charges_of_unlike_sites_e": {"Y1": 1.42, "Y2": 1.51, "Y3": 1.39}, "mean_basin_volumes_Å3": {"Y": 17.4, "Ru": 35.4, "Rh": 34.2}}, "ground_state": {"method": "r²SCAN", "program": "our DFT code", "energy_above_hull_meV_per_atom": 50, "magnetic_order": "none"}, "run_times": {"this_property": ["Our DFT code, r²SCAN single point with Bader charges (16 atoms, 240 k-points): 38 s on 16 vCPUs (Intel Xeon)."]}}